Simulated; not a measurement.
{"subject": "A step of wet etching: the Sc–O bond of Sc(OH)₂(H₂O)–OSc(OH)₂(H₂O), attacked in water by HF, with 3 further water molecules", "context": "The cluster is a free molecule that stands for one site of Sc₂O₃, with no lattice to hold it. A metal starts with at most four neighbours here, fewer than it has in many solids, and so may react far more easily than its film. Its levels include its uptake of water, which is taken to be fast, so they aren't like for like with a nonmetal's. It can take up only the case's own few waters, which it shares with any second metal, so it may still have too few. The etchant is met in dilute HF. Clusters and etchants are crossed systematically, so this needn't be a workable etch, and one step's rate isn't a film's etch rate.", "cluster_smiles": "[OH][Sc]([OH])(<-[OH2])[O:2][Sc:1]([OH])([OH])<-[OH2]", "etchant_smiles": "[FH:3]", "numbered_atoms": "1 is the centre, 2 leaves it, and 3 or an atom like it attacks. Protons on N, O, S and halogens are free to move, so the names are of the starting forms.", "total_charge": 0, "method": {"search": "A learned potential (OrbMol-v2), with a correction for the solvent that we fitted to DFT, searched at random for the complexes, intermediates and saddles, with protons passing directly or by way of the other molecules. It kept only paths on which the named etchant breaks the named bond, though a water may bind the centre too, and which leave the cluster's other bonds whole. So an attack by another of the molecules, on another bond or on a capping group may be faster. It also left out structures with a further bridge to a metal, which can be much lower. Most of that search ran on a quicker network that we taught to copy the potential, which then refined the lowest. A second search tried more of the waters on each metal, and other ways of sharing them and their protons, at the minima and saddles of the likelier paths, and a third did so again at those that then seemed to decide the barrier. DFT converged those that seemed clearly lower, and ωB97M-V chose among them. B3LYP-D4 binds each of a metal's ligands about 10 kJ/mol more weakly than ωB97M-V. That, and its liking for H₃O⁺, were then allowed for in choosing those forms, the paths and the side wells. All structures are closed shells, so no path by way of radicals, or of the solid's own electrons and holes, was searched.", "structures_and_vibrations": "B3LYP-D4 in PySCF, in a C-PCM continuum of water with SMD's radii (but at least 2 Å for metals), then converged the lowest candidates, followed each saddle downhill to both its ends by relaxations in short steps, and gave the vibrations, by differences of its forces. Its basis is def2-SVP on H to F, and def2-TZVP on heavier atoms without the main groups' f functions, with diffuse functions on N, chalcogens and halogens. Every structure, vibration and energy here is from DFT or beyond. ", "energies": "Final energies are single points by PySCF, in the def2-TZVPD basis with density fitting, in SMD's continuum of water at 25 °C, with SMD18's radii for Br and I and at least 2 Å for each metal. Elements past Kr have def2's scalar-relativistic core potentials, and there is no other relativity, no spin–orbit coupling and no counterpoise correction. The second continuum is C-PCM, with 1.2 times the van der Waals radii (1.32 Å for H, and at least 2.4 Å for metals) and no surface tensions. The values in a vacuum are on the same structures. There most ions with two or more negative charges don't bind their last electrons, which only the basis holds in. CCSD(T) is a composite estimate of its basis limit in a vacuum, with ωB97M-V's solvation energy added: Hartree–Fock in quadruple zeta, MP2's correlation extrapolated from triple and quadruple zeta (both by PySCF), and Psi4's DLPNO-CCSD(T) less its local MP2 in triple zeta, with its normal cut-offs, but for a tight one on pairs and looser ones on triples. The bases are jun-cc-pV(n+d)Z for H, B to F and Al to Cl, cc-pwCVnZ for the d block, and aug-cc-pwCVnZ less its highest diffuse shell for the heavier p block, with core potentials from Cu on. The d block's outer cores and the heavier p block's d shells are correlated, and other cores are frozen. On 14 small reactions of ours, the local approximation was 0.014 eV (0.6% of their mean size) from canonical CCSD(T) on average, and at most 0.04 eV (3%), and bound every complex a little too weakly.", "charges_and_bond_orders": "Charges, Wiberg's bond orders (both in intrinsic atomic orbitals) and frontier levels are ωB97M-V's in SMD. Atoms are numbered by their lines in that point's own structure, and angles are in degrees.", "free_energies": "A free energy adds to each method's energy the zero-point and thermal terms of a rigid rotor and harmonic oscillator, with Grimme's free-rotor entropy for soft modes, at 1 mol/L. Each state is the lowest arrangement that was found for it, with no symmetry number or entropy of conformers, so values are for one bond. Changes of conformer and of hydrogen bonds, the moves of protons away from an intermediate's centre or within the reactants' and products' complexes, and a metal's uptake of water are all taken to be fast.", "barriers_and_rates": "The barrier is the largest rise in free energy along the path, from the separate reactants, their complex, or any intermediate that is reached before that rise's top. B3LYP-D4, with estimated thermal terms, judges which minima off the path are so reached. But where such a minimum seemed deep enough to raise the barrier, and its way in lay within about 30 kJ/mol of that top, ωB97M-V at 25 °C settles it for all methods. Every method's barrier is along the path that is lowest by ωB97M-V, which needn't be its own lowest. Rates are Eyring's, with no tunnelling or recrossing. The continuum is that of pure water at 25 °C at every temperature, which is a rough stand-in for a hot or concentrated bath, and its own entropy is counted in the energy. Bringing molecules together costs a gas's entropy here, so a barrier from the separate reactants probably grows too fast with temperature, by roughly 15 kJ/mol in 100 K, and these rates give no reliable activation energy."}, "known_errors": "These calculations missed their check against measurements, in every method. On 31 measured rates of molecules in water, ωB97M-V's barriers are 13 kJ/mol (17%) off on average, which is over a hundredfold in rate. It orders 49 of 53 clearly different pairs of molecules' rates rightly, but its differences are about as far off as the measured ones are large. Against 19 etch rates of Si, Ge and their compounds, each taken as one site's barrier, it's 27 kJ/mol (30%) off, and orders only 16 of 21 clear pairs rightly, so it doesn't predict selectivities. Its 22 activation energies are 30 kJ/mol (51%) too low on average. No molecule tested an oxidation, fluoride's attack on Si, or any bond of Si or Ge but Si–O, and nothing tested HfO₂, ZrO₂, a low-k film or any III–V compound but AlN. For metals, ωB97M-V's barriers are 15 kJ/mol (29%) too low on average for eight exchanges on dissolved Al and Ga. Against nine etch rates of metals' oxides they are 44 (54%) too low, and order only 8 of 14 clear pairs rightly. In our own tests, three new searches in place of the one, with an earlier and less thorough way of following them up, moved 102 barriers by 4 kJ/mol (6%) on average, 13 of them by over 10, and by at most 26. Converging and vibrating the structures again in a triple-zeta basis on every atom moved 21 smaller cases' barriers by 1.2 kJ/mol (1.4%) on average, and by at most 4. The forces leave out the grid's response. Adding it, on a finer grid, moved 34 structures' free energies by 0.3 kJ/mol on average (0.4% of a typical barrier), and by at most 3.", "separate_reactants": {"about": "The zero of every level is the cluster alone at 1 mol/L, and the etchant together with its waters at 1 mol/L, each in the continuum. The cluster's form has OH(Sc) and OH(Sc)(Sc) in place of the named form's O(Sc)(Sc) and OH₂(Sc), since none was found that is clearly lower by ωB97M-V. Its metal has taken up no more water there, so the other levels include any that it then binds.", "cluster": {"centre": "Sc6", "centre's_charge": 1.46, "centre's_neighbours": [{"atoms": "Sc6–O5", "group": "OH(Sc), which leaves", "length_ang": 2.069, "bond_order": 0.47, "charge": -0.84, "hydrogen_bonds_accepted": 0}, {"atoms": "Sc6–O7", "group": "OH", "length_ang": 1.958, "bond_order": 0.78, "charge": -0.93, "hydrogen_bonds_accepted": 0, "angle_from_the_leaving_atom": 110}, {"atoms": "Sc6–O8", "group": "OH", "length_ang": 1.951, "bond_order": 0.78, "charge": -0.93, "hydrogen_bonds_accepted": 0, "angle_from_the_leaving_atom": 111}, {"atoms": "Sc6–O9", "group": "OH", "length_ang": 2.017, "bond_order": 0.59, "charge": -0.88, "hydrogen_bonds_accepted": 1, "angle_from_the_leaving_atom": 100}], "highest_filled_eV": -10.714, "lowest_empty_eV": 0.479, "imaginary_modes_counted_as_real_per_cm": ["23i"]}, "etchant_with_its_waters": {"molecules": "HF + 3 H₂O", "highest_filled_eV": -11.694}}, "mechanism": "binding first: the metal takes a new group, beside its waters or in place of one, and the bond breaks afterwards", "lowest_path_found": [{"point": "the reactants' complex", "molecules": "Sc₂H₁₅O₁₀⁺ + F⁻", "free_energy_at_25_C_kJ_per_mol": {"ωB97M-V": -93.3, "PBE0-D3(BJ)": -73.5, "r²SCAN-D4": -91.1, "LC-ωPBE-D3(BJ)": -83.8, "ωB97M-V in C-PCM": -114.7}, "energy_without_thermal_terms_by_ωB97M-V_kJ_per_mol": -182.8, "centre": "Sc6", "centre's_charge": 1.36, "centre's_neighbours": [{"atoms": "Sc6–O5", "group": "OH(Sc), which leaves", "length_ang": 2.113, "bond_order": 0.45, "charge": -0.84, "hydrogen_bonds_accepted": 0}, {"atoms": "Sc6–O1", "group": "OH₂", "length_ang": 2.244, "bond_order": 0.3, "charge": -0.7, "hydrogen_bonds_accepted": 0, "angle_from_the_leaving_atom": 168}, {"atoms": "Sc6–O7", "group": "OH", "length_ang": 1.972, "bond_order": 0.78, "charge": -0.91, "hydrogen_bonds_accepted": 0, "angle_from_the_leaving_atom": 101}, {"atoms": "Sc6–O8", "group": "OH", "length_ang": 2.026, "bond_order": 0.62, "charge": -0.87, "hydrogen_bonds_accepted": 1, "angle_from_the_leaving_atom": 88}, {"atoms": "Sc6–O9", "group": "OH₂", "length_ang": 2.272, "bond_order": 0.28, "charge": -0.77, "hydrogen_bonds_accepted": 0, "angle_from_the_leaving_atom": 89}, {"atoms": "Sc6–O11", "group": "OH₂", "length_ang": 2.253, "bond_order": 0.29, "charge": -0.74, "hydrogen_bonds_accepted": 0, "angle_from_the_leaving_atom": 87}]}, {"point": "saddle 1", "what": "Between the two ends of its descents, Sc6–F10 forms.", "unstable_mode_per_cm": "113i", "that_mode_mostly_changes": ["Sc6–F10"], "free_energy_at_25_C_kJ_per_mol": {"ωB97M-V": -75.2, "PBE0-D3(BJ)": -47.7, "r²SCAN-D4": -70.7, "LC-ωPBE-D3(BJ)": -62.2, "ωB97M-V in C-PCM": -91.8}, "energy_without_thermal_terms_by_ωB97M-V_kJ_per_mol": -162.8, "centre": "Sc6", "centre's_charge": 1.36, "centre's_neighbours": [{"atoms": "Sc6–O5", "group": "OH(Sc), which leaves", "length_ang": 2.114, "bond_order": 0.43, "charge": -0.84, "hydrogen_bonds_accepted": 0}, {"atoms": "Sc6–O7", "group": "OH", "length_ang": 1.975, "bond_order": 0.75, "charge": -0.93, "hydrogen_bonds_accepted": 0, "angle_from_the_leaving_atom": 151}, {"atoms": "Sc6–O8", "group": "OH", "length_ang": 1.956, "bond_order": 0.81, "charge": -0.91, "hydrogen_bonds_accepted": 0, "angle_from_the_leaving_atom": 104}, {"atoms": "Sc6–O9", "group": "OH₂", "length_ang": 2.249, "bond_order": 0.29, "charge": -0.74, "hydrogen_bonds_accepted": 0, "angle_from_the_leaving_atom": 86}, {"atoms": "Sc6–F10", "group": "F", "length_ang": 2.745, "bond_order": 0.11, "charge": -0.68, "hydrogen_bonds_accepted": 3, "angle_from_the_leaving_atom": 77}, {"atoms": "Sc6–O11", "group": "OH₂", "length_ang": 2.199, "bond_order": 0.35, "charge": -0.73, "hydrogen_bonds_accepted": 0, "angle_from_the_leaving_atom": 82}]}, {"point": "intermediate 1", "what": "an intermediate with the bond whole, and a new group other than water on the metal", "molecules": "Sc₂H₁₅O₁₀F", "free_energy_at_25_C_kJ_per_mol": {"ωB97M-V": -129.9, "PBE0-D3(BJ)": -98.7, "r²SCAN-D4": -119.4, "LC-ωPBE-D3(BJ)": -116.4, "ωB97M-V in C-PCM": -151.6}, "energy_without_thermal_terms_by_ωB97M-V_kJ_per_mol": -203.5, "centre": "Sc6", "centre's_charge": 1.38, "centre's_neighbours": [{"atoms": "Sc6–O5", "group": "OH(Sc), which leaves", "length_ang": 2.081, "bond_order": 0.5, "charge": -0.84, "hydrogen_bonds_accepted": 0}, {"atoms": "Sc6–O7", "group": "OH", "length_ang": 1.987, "bond_order": 0.74, "charge": -0.93, "hydrogen_bonds_accepted": 0, "angle_from_the_leaving_atom": 102}, {"atoms": "Sc6–O8", "group": "OH₂", "length_ang": 2.243, "bond_order": 0.29, "charge": -0.76, "hydrogen_bonds_accepted": 0, "angle_from_the_leaving_atom": 89}, {"atoms": "Sc6–O9", "group": "OH₂", "length_ang": 2.231, "bond_order": 0.29, "charge": -0.77, "hydrogen_bonds_accepted": 0, "angle_from_the_leaving_atom": 87}, {"atoms": "Sc6–F10", "group": "F", "length_ang": 1.954, "bond_order": 0.61, "charge": -0.64, "hydrogen_bonds_accepted": 0, "angle_from_the_leaving_atom": 96}, {"atoms": "Sc6–O11", "group": "OH₂", "length_ang": 2.277, "bond_order": 0.28, "charge": -0.71, "hydrogen_bonds_accepted": 0, "angle_from_the_leaving_atom": 167}]}, {"point": "saddle 2", "what": "Between the two ends of its descents, Sc6–O5 breaks.", "unstable_mode_per_cm": "81i", "that_mode_mostly_changes": ["O5–Sc6"], "free_energy_at_25_C_kJ_per_mol": {"ωB97M-V": -87.0, "PBE0-D3(BJ)": -65.7, "r²SCAN-D4": -85.4, "LC-ωPBE-D3(BJ)": -77.7, "ωB97M-V in C-PCM": -113.3}, "energy_without_thermal_terms_by_ωB97M-V_kJ_per_mol": -163.5, "centre": "Sc6", "centre's_charge": 1.42, "centre's_neighbours": [{"atoms": "Sc6–O5", "group": "OH(Sc), which leaves", "length_ang": 3.101, "bond_order": 0.07, "charge": -0.84, "hydrogen_bonds_accepted": 1}, {"atoms": "Sc6–O7", "group": "OH₂", "length_ang": 2.21, "bond_order": 0.31, "charge": -0.76, "hydrogen_bonds_accepted": 0, "angle_from_the_leaving_atom": 82}, {"atoms": "Sc6–O8", "group": "OH", "length_ang": 2.031, "bond_order": 0.58, "charge": -0.9, "hydrogen_bonds_accepted": 1, "angle_from_the_leaving_atom": 83}, {"atoms": "Sc6–O9", "group": "OH", "length_ang": 1.962, "bond_order": 0.79, "charge": -0.92, "hydrogen_bonds_accepted": 0, "angle_from_the_leaving_atom": 164}, {"atoms": "Sc6–F10", "group": "F", "length_ang": 1.949, "bond_order": 0.62, "charge": -0.64, "hydrogen_bonds_accepted": 0, "angle_from_the_leaving_atom": 85}, {"atoms": "Sc6–O11", "group": "OH₂", "length_ang": 2.212, "bond_order": 0.3, "charge": -0.77, "hydrogen_bonds_accepted": 0, "angle_from_the_leaving_atom": 53}], "other_imaginary_modes_counted_as_real_per_cm": ["68i"]}, {"point": "the products' complex", "molecules": "ScH₉O₅F⁺ + ScH₆O₅⁻", "free_energy_at_25_C_kJ_per_mol": {"ωB97M-V": -96.5, "PBE0-D3(BJ)": -76.6, "r²SCAN-D4": -94.8, "LC-ωPBE-D3(BJ)": -88.0, "ωB97M-V in C-PCM": -121.0}, "energy_without_thermal_terms_by_ωB97M-V_kJ_per_mol": -169.8, "centre": "Sc6", "centre's_charge": 1.39, "centre's_neighbours": [{"atoms": "Sc6–O5", "group": "OH₂(Sc), which leaves", "length_ang": 6.122, "bond_order": 0, "charge": -0.71, "hydrogen_bonds_accepted": 0}, {"atoms": "Sc6–O7", "group": "OH", "length_ang": 1.975, "bond_order": 0.76, "charge": -0.92, "hydrogen_bonds_accepted": 0}, {"atoms": "Sc6–O8", "group": "OH₂", "length_ang": 2.2, "bond_order": 0.33, "charge": -0.75, "hydrogen_bonds_accepted": 0}, {"atoms": "Sc6–O9", "group": "OH₂", "length_ang": 2.214, "bond_order": 0.32, "charge": -0.75, "hydrogen_bonds_accepted": 0}, {"atoms": "Sc6–F10", "group": "F", "length_ang": 1.946, "bond_order": 0.62, "charge": -0.63, "hydrogen_bonds_accepted": 0}, {"atoms": "Sc6–O11", "group": "OH₂", "length_ang": 2.148, "bond_order": 0.4, "charge": -0.74, "hydrogen_bonds_accepted": 0}, {"atoms": "Sc6–O12", "group": "OH₂", "length_ang": 2.246, "bond_order": 0.3, "charge": -0.7, "hydrogen_bonds_accepted": 0}]}], "barrier": {"at_25_C_kJ_per_mol": {"ωB97M-V": 42.9, "PBE0-D3(BJ)": 33.0, "r²SCAN-D4": 34.1, "LC-ωPBE-D3(BJ)": 38.7, "ωB97M-V in C-PCM": 38.4}, "range_over_the_methods_kJ_per_mol": 9.9, "that_range_as_percent_of_ωB97M-V's_barrier": 23, "by_ωB97M-V_it_runs": "from intermediate 1 to saddle 2", "its_parts_by_ωB97M-V_kJ_per_mol": {"energy_in_a_vacuum": 36.5, "the_continuum": 3.5, "zero_point_energy": -0.7, "thermal_enthalpy": -4.0, "minus_T_times_entropy": 7.6}, "the_same_rise_by_the_structures'_B3LYP-D4_kJ_per_mol": 34.4}, "rates": [{"celsius": 25, "barrier_by_ωB97M-V_kJ_per_mol": 42.9, "log10_of_the_rate_per_second_with_1_mol_per_L_of_etchant": {"ωB97M-V": 5.3, "PBE0-D3(BJ)": 7.0, "r²SCAN-D4": 6.8, "LC-ωPBE-D3(BJ)": 6.0, "ωB97M-V in C-PCM": 6.1}}, {"celsius": 80, "barrier_by_ωB97M-V_kJ_per_mol": 44.3, "log10_of_the_rate_per_second_with_1_mol_per_L_of_etchant": {"ωB97M-V": 6.3, "PBE0-D3(BJ)": 7.8, "r²SCAN-D4": 7.6, "LC-ωPBE-D3(BJ)": 6.9, "ωB97M-V in C-PCM": 7.0}}], "net_reaction": {"about": "That bond's reaction with the neutral reagent, between separate molecules in the continuum with no explicit water, each at 1 mol/L but for water, which is pure. The form of [OH][Sc]([OH])(<-[OH2])[O][Sc]([OH])([OH])<-[OH2] that is used has OH(Sc) and OH(Sc)(Sc) in place of the named form's O(Sc)(Sc) and OH₂(Sc), since none was found that is clearly lower by ωB97M-V. Against eight measured equilibria, ωB97M-V's net reactions are 28 kJ/mol (109%) too favourable for the four in which HF replaces a borate's OH, and 6 (47%) off on average for the rest. Against the NBS tables (Wagman et al., J. Phys. Chem. Ref. Data 11, Suppl. 2, 1982), ωB97M-V in SMD hydrates a lone HF 14 kJ/mol (43%) too weakly, and a water 4 kJ/mol (16%) too strongly, which by itself makes the side with HF too high.", "smiles": "F + [OH][Sc]([OH])(<-[OH2])[O][Sc]([OH])([OH])<-[OH2] >> [OH][Sc]([OH])(<-[OH2])[F] + [OH][Sc]([OH])([OH])<-[OH2]", "free_energy_at_25_C_kJ_per_mol": {"ωB97M-V": -31.1, "PBE0-D3(BJ)": -24.0, "r²SCAN-D4": -28.5, "LC-ωPBE-D3(BJ)": -29.9, "CCSD(T)": -26.7, "ωB97M-V in C-PCM": -21.6}, "energy_without_thermal_terms_by_ωB97M-V_kJ_per_mol": -17.3}, "other_saddles_or_held_points": {"about": "These are the structures' own B3LYP-D4 energies, with no thermal terms, above the reactants' complex. None is on the paths above.", "list": [{"between": ["the products' complex", "an intermediate with the bond whole, and a new group other than water on the metal"], "is_a_saddle": true, "energy_kJ_per_mol": 21.3, "changing_bonds_ang": ["O–Sc 2.83"]}, {"between": ["intermediate 1", "an intermediate with the bond whole, and a new group other than water on the metal"], "is_a_saddle": true, "energy_kJ_per_mol": 32.3, "changing_bonds_ang": ["O–H 1.21", "O–H 1.29", "O–H 1.21", "O–H 1.14"]}]}, "starts_in_the_search": 10371, "series": ["M(OH)₂(H₂O)–OM(OH)₂(H₂O), in which what changes is the element M", "Sc(OH)₂(H₂O)–OSc(OH)₂(H₂O) with each etchant"], "structures_ang": {"the separate cluster": ["O -1.717 0.065 -2.332", "Sc -1.413 0.875 -0.599", "O -2.883 1.906 0.095", "O 0.380 2.009 -0.676", "O -0.789 -0.572 0.709", "Sc 1.168 -1.219 0.883", "O 1.619 -1.503 2.767", "O 1.475 -2.840 -0.157", "O 2.131 0.388 0.133", "H -2.370 0.312 -3.000", "H -3.720 2.187 -0.300", "H 0.440 2.872 -0.238", "H 1.185 1.424 -0.358", "H 1.774 -2.362 3.184", "H 1.221 -3.002 -1.076", "H -1.407 -0.846 1.405", "H 2.907 0.306 -0.440"], "the reactants' complex": ["O 2.558 0.154 -2.325", "Sc -1.165 -0.545 1.776", "O 0.615 -0.048 2.542", "O -2.574 -1.085 3.012", "O -1.223 -0.437 -0.297", "Sc 0.550 -0.312 -1.439", "O -0.068 -0.962 -3.195", "O 1.168 -2.031 -0.562", "O 1.474 0.951 0.209", "F -0.229 2.958 0.206", "O -0.112 1.759 -2.032", "O -0.332 -2.554 1.441", "O -1.744 1.565 1.662", "H 3.317 0.307 -1.739", "H 2.098 -2.286 -0.485", "H -3.533 -1.044 2.900", "H 0.313 -2.456 0.644", "H -0.319 -0.407 -3.946", "H -1.927 0.124 -0.656", "H 0.972 1.805 0.275", "H 2.887 -0.389 -3.059", "H -0.908 1.821 -2.579", "H -1.156 2.170 1.091", "H 1.320 0.532 1.104", "H -0.961 -3.253 1.205", "H -0.262 2.338 -1.222", "H 1.164 -0.713 2.981", "H -1.923 2.040 2.487"], "saddle 1": ["O -1.454 1.247 1.525", "Sc -1.696 -0.042 -0.332", "O -3.056 1.593 -1.067", "O -3.292 -1.027 0.224", "O -0.233 -1.147 0.671", "Sc 1.858 -0.973 0.419", "O 3.448 0.071 -0.111", "O 2.539 -2.776 0.755", "O 1.905 -0.407 2.595", "F 1.106 1.544 1.216", "O 1.300 -1.242 -1.691", "O -0.172 1.533 -1.007", "O -1.211 -0.863 -2.126", "H -0.478 1.450 1.583", "H -3.931 1.365 -1.418", "H -4.235 -0.848 0.119", "H 0.454 1.659 -0.239", "H 3.484 1.027 -0.245", "H -0.468 -1.341 1.591", "H 2.775 -0.383 3.024", "H -1.913 2.101 1.546", "H 1.646 0.533 2.407", "H 0.316 -1.132 -1.950", "H 0.374 1.246 -1.754", "H 3.475 -3.011 0.697", "H 1.827 -0.781 -2.360", "H -2.690 2.266 -1.663", "H -1.677 -1.663 -2.408"], "intermediate 1": ["O -1.595 -3.369 -0.697", "Sc -0.927 -1.520 -0.338", "O -2.745 -1.248 1.078", "O 0.244 -1.952 1.283", "O -0.802 0.591 -0.008", "Sc 0.832 1.800 0.438", "O 0.533 3.342 -0.778", "O 1.669 0.126 1.675", "O 1.944 0.690 -1.146", "F 0.053 2.635 2.023", "O 2.879 2.654 0.954", "O -2.462 -0.857 -1.936", "O 0.575 -1.370 -1.723", "H -2.256 -3.637 -1.348", "H -3.031 -2.042 1.557", "H 0.773 -2.762 1.279", "H -2.711 0.080 -1.950", "H 0.800 3.349 -1.708", "H -1.644 1.069 -0.022", "H 1.732 0.293 2.627", "H 1.440 -0.165 -1.435", "H 2.128 1.188 -1.956", "H 2.944 3.620 1.033", "H -2.646 -0.559 1.755", "H 1.129 -0.746 1.567", "H 3.351 2.294 1.722", "H -3.297 -1.349 -1.986", "H 1.087 -2.155 -1.963"], "saddle 2": ["O -1.536 1.959 1.997", "Sc -1.433 0.757 0.039", "O -0.745 -0.794 1.468", "O -2.480 2.192 -0.844", "O 0.461 1.459 -0.188", "Sc 2.606 -0.769 -0.420", "O 0.962 -1.790 -1.486", "O 1.732 -1.420 1.294", "O 3.907 -2.077 -1.088", "F 3.795 0.518 0.433", "O 2.102 0.752 -1.946", "O -3.445 -0.077 0.754", "O -1.275 -0.585 -1.480", "H -2.235 2.627 2.073", "H 0.246 -1.067 1.420", "H -3.438 2.312 -0.792", "H -4.195 0.063 0.154", "H 0.788 -2.699 -1.203", "H 2.788 1.411 -2.132", "H -1.255 -1.606 1.599", "H 4.840 -2.060 -0.832", "H -3.498 -1.008 1.023", "H -1.577 -0.346 -2.367", "H 0.815 2.122 0.420", "H 2.183 -1.236 2.131", "H 1.400 1.212 -1.344", "H -1.553 1.465 2.833", "H 0.042 -1.318 -1.517"], "the products' complex": ["O -2.084 1.186 -0.786", "Sc -1.314 1.637 1.052", "O -2.797 2.813 1.664", "O -1.283 -0.294 1.678", "O -0.317 2.222 3.047", "Sc 0.996 -1.356 -1.743", "O 0.365 -2.978 -2.679", "O -0.380 -1.876 -0.108", "O 1.782 0.088 -0.260", "F 2.168 -0.720 -3.160", "O -0.459 0.100 -2.359", "O 2.604 -2.580 -0.764", "O 0.453 2.228 0.241", "H -2.980 0.836 -0.889", "H -2.786 3.307 2.495", "H -0.980 -0.511 2.570", "H 2.902 -3.374 -1.236", "H 1.014 2.884 0.677", "H 0.537 1.811 3.255", "H 2.072 -0.253 0.599", "H 1.275 0.959 -0.063", "H 3.408 -2.146 -0.436", "H -1.157 0.544 -1.716", "H -0.847 2.143 3.856", "H -1.074 -2.527 -0.286", "H -0.194 0.772 -3.004", "H -0.185 -3.664 -2.277", "H -0.736 -1.252 0.630"]}, "run_times": ["search by a learned potential (OrbMol-v2) plus a model of solvation (28 atoms): 794 s on 32 vCPUs (AMD EPYC).", "convergence of saddles, with the descents to their ends, by B3LYP-D4 in C-PCM water, in PySCF, 9 runs (28 atoms): 685 to 977 s each on 16 vCPUs (AMD EPYC, Intel Xeon).", "relaxation of the lowest candidates by B3LYP-D4 in C-PCM water, in PySCF, 5 runs (28 atoms): 496 to 754 s each on 16 vCPUs (AMD EPYC, Intel Xeon).", "search by a learned potential (OrbMol-v2) plus a model of solvation, 7 runs (11 to 28 atoms): 74 to 2,932 s each on 16 vCPUs (AMD EPYC, Intel Xeon).", "vibrations by B3LYP-D4 in C-PCM water, in PySCF, 6 runs (28 atoms): 728 to 1,291 s each on 32 vCPUs (AMD EPYC, Intel Xeon).", "def2-TZVPD single points in PySCF, in four functionals in SMD water, and in ωB97M-V also in C-PCM and a vacuum, 11 runs (28 atoms): 696 to 1,230 s each on 8 vCPUs (AMD EPYC, Intel Xeon).", "relaxation of the lowest candidates by B3LYP-D4 in C-PCM water, in PySCF, 2 runs (17 atoms): 308 to 338 s each on 8 vCPUs (AMD EPYC).", "vibrations by B3LYP-D4 in C-PCM water, in PySCF, 2 runs (17 atoms): 398 to 406 s each on 16 vCPUs (AMD EPYC).", "def2-TZVPD single points in PySCF, in four functionals in SMD water, and in ωB97M-V also in C-PCM and a vacuum, 7 runs (2 to 17 atoms): 11 to 538 s each on 4 vCPUs (AMD EPYC, Intel Xeon).", "relaxation of the lowest candidates by B3LYP-D4 in C-PCM water, in PySCF, 8 runs (2 to 11 atoms): 12 to 136 s each on 4 vCPUs (AMD EPYC, Intel Xeon).", "vibrations by B3LYP-D4 in C-PCM water, in PySCF, 5 runs (2 to 11 atoms): 7 to 135 s each on 4 vCPUs (AMD EPYC, Intel Xeon).", "search by a learned potential (OrbMol-v2) plus a model of solvation, 3 runs (2 to 10 atoms): 11 to 259 s each on 4 vCPUs (AMD EPYC)."]}